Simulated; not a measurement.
{"molecule": "AlH2I", "what": "The cross section and rate for the ionisation of dihydridoiodoaluminium by electrons, with its polarisability, in the gas", "formula": "H2AlI", "about": "Each species is calculated as one molecule in vacuum, in its lowest form found. Molecules are chosen to fill series, and some have never been made.", "series": ["The ions of MH2I, in the gas", "The ions of AlIX2, in the gas", "The ions of AlH2X, in the gas", "The ions of AlHₙI, in the gas", "The ions of AlH₃₋ₙIₙ, in the gas"], "method": {"structure": "The lowest form found of the neutral, a singlet, from starts that the learned potential OrbMol-v2 proposed. It was relaxed in ωB97X-D3(BJ), in PySCF.", "cross_section": "The binary-encounter-Bethe (BEB) model of Kim and Rudd (Phys. Rev. A 50, 3954), a formula with no fitted constant, on the binding and kinetic energies of Hartree–Fock orbitals from PySCF 2.15.1. Those are in def2-TZVP. The level with the largest share (93%) of the orbital that ωB97X-D3(BJ)'s ion lacks is moved to ωB97M-V's vertical ionisation energy, as is any that lies above that, and the others keep Hartree–Fock's energies, which are often too deep. The rates depend strongly on those levels, so they're rougher than the peak. It's the total over all the ions that a collision gives, but leaves out excitation followed by autoionisation. Orbitals of like energies are listed together. Atoms beyond Ne have that basis uncontracted, and SBKJC core potentials, after Huo and Kim (Chem. Phys. Lett. 319, 576). Ionisation from those cores is left out.", "on_G₀W₀'s_levels": "The same sum, on ωB97X-D3(BJ)'s orbitals in that basis, with their binding energies from PySCF's G₀W₀ (density-fitted, by analytic continuation), and with no level moved. Each estimates a band of the photoelectron spectrum, without spin–orbit coupling, though beyond about 20 eV a real band often breaks up into satellites. Levels that DFT puts deeper than 40 eV only keep DFT's energies, and are marked so. A level's make-up is Löwdin's, in the free atoms' orbitals.", "dipole_and_polarisability": "ωB97M-V without its VV10 term, in PySCF, with all electrons in x2c-TZVPPall and diffuse functions. The polarisability is the electronic part alone, from the dipole in small static fields."}, "checks_against_measurements": ["On 13 measured peak cross sections of main-group molecules (etchants, CO2 and halides of Si, Ga, Ge and Sn), BEB on Hartree–Fock's levels is off by a mean of 1.54 Å² (20.6%), and it misses the limits that were set beforehand (20% in values, 50% in their differences, and 85% of those with the right sign). Its mean signed error is -9.8%, and its largest is 3.71 Å². Its differences between related molecules are 38% off, and 10 of the 11 that are clearly not zero have the right sign. On those 13, BEB on G₀W₀'s levels is off by 22.7%, and misses the limits too. On 7 more (alcohols, oxides of nitrogen and C2H2), which are too few to judge, the two are off by 12.5% and 20.6%, or 16.1% and 19.5% with a rough value for SiMe4.", "The rates, and the cross sections away from the peak, aren't checked.", "On 240 measured photoelectron bands up to 20 eV, of 50 small closed-shell molecules with no metal (matched in order), G₀W₀ is off by a mean of 0.24 eV (1.6%) and at most 1.0 eV, which passes the limit of 3% that was set beforehand. On 58 measured first bands of closed shells, many with heavy atoms, G₀W₀ is off by a mean of 0.15 eV (1.3%) and at most 0.5 eV, which passes the limit of 3% that was set beforehand. Radicals' aren't checked.", "On 16 measured polarisabilities (of hydrides, halides, three metallocenes and OsO4), ωB97M-V is off by a mean of 0.31 Å³ (3.6%), which passes the limit of 6% that was set beforehand, as do its trends. It had no case like this one, so this counts as unchecked."], "vertical_ionisation_energy_eV": {"ωB97M-V": 9.8, "PBE0-D3(BJ)": 9.71, "r²SCAN-D4": 9.63, "B2GP-PLYP-D3(BJ)": 9.82, "CCSD(T)": 9.87}, "Hartree–Fock_orbitals_[binding_eV,kinetic_eV,electrons]": [[10.2, 13.3, 2, "moved to the ionisation energy"], [10.5, 12.2, 2], [11.7, 13.4, 2], [12.5, 12.2, 2], [15.5, 9.1, 2], [24.3, 9.8, 2]], "BEB_cross_section_Å²": {"10 eV": 0.0422, "12 eV": 0.8, "15 eV": 2.6, "20 eV": 5.18, "30 eV": 7.92, "50 eV": 9.29, "70 eV": 9.06, "100 eV": 8.21, "200 eV": 5.87, "500 eV": 3.18, "1000 eV": 1.86}, "its_peak": {"eV": 53, "Å²": 9.31}, "BEB_rate_coefficient_for_Maxwellian_electrons_m³_per_s": {"kT = 2 eV": {"value": 4.2e-16, "with_the_methods'_highest_and_lowest_ionisation_energies": [4.1e-16, 4.4e-16]}, "kT = 3 eV": {"value": 3.2e-15, "with_the_methods'_highest_and_lowest_ionisation_energies": [3.1e-15, 3.3e-15]}, "kT = 5 eV": {"value": 1.9e-14, "with_the_methods'_highest_and_lowest_ionisation_energies": [1.8e-14, 1.9e-14]}, "kT = 10 eV": {"value": 8.3e-14, "with_the_methods'_highest_and_lowest_ionisation_energies": [8.2e-14, 8.4e-14]}}, "on_G₀W₀'s_levels": {"G₀W₀_levels_[binding_eV,kinetic_eV,electrons,make-up]": [[10.0, 13.7, 2, "86% I 5p"], [10.3, 12.3, 2, "92% I 5p"], [11.4, 13.5, 2, "64% I 5p"], [12.0, 12.2, 2, "55% H 1s, 32% Al 3p"], [14.9, 9.0, 2, "40% Al 3s, 39% H 1s"], [21.2, 10.0, 2, "84% I 5s"]], "BEB_cross_section_Å²": {"12 eV": 0.8, "15 eV": 2.7, "20 eV": 5.38, "30 eV": 8.3, "50 eV": 9.68, "70 eV": 9.42, "100 eV": 8.51, "200 eV": 6.07, "500 eV": 3.28, "1000 eV": 1.92}, "its_peak": {"eV": 52, "Å²": 9.69}, "BEB_rate_coefficient_for_Maxwellian_electrons_m³_per_s": {"kT = 2 eV": 4.3e-16, "kT = 3 eV": 3.3e-15, "kT = 5 eV": 1.9e-14, "kT = 10 eV": 8.6e-14}, "agreement": "Its first level, at 10.03 eV, is 1% above ωB97M-V's vertical ionisation energy without its spin–orbit shift. Its peak is 4% above that on Hartree–Fock's levels, and its rate at kT = 3 eV is 3% above theirs."}, "in_ωB97M-V": {"dipole_moment_D": 1.02, "mean_polarisability_Å³": 9.5}, "atoms_in_ωB97X-D3(BJ)_Å": "Al 0.000 0.000 0.000; H 0.406 -1.001 -1.143; H -0.036 1.563 -0.169; I -0.616 -0.934 2.181", "run_times": ["ωB97X-D3(BJ) relaxations of a neutral species, with its vibrations, and its single points in four functionals and with spin–orbit coupling, and its ions at that structure, its Hartree–Fock orbitals and its dipole in small fields, in PySCF (4 atoms): 110 s on 4 vCPUs (AMD EPYC).", "ωB97X-D3(BJ) single points of a neutral and its cation, with the neutral's Hartree–Fock orbitals and G0W0 levels, in PySCF (4 atoms): 26 s on 4 vCPUs (Intel Xeon)."]}